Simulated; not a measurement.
{"formula": "Sc2O3", "space_group": "Ia-3", "property": "point defect", "of": {"defect": "interstitial Li"}, "method": {"name": "r²SCAN supercell at one k-point, searched from several starting structures in PBEsol, corrected for its size, and set against HSE06's band edges, with the energies of the states that are stable or nearly so from a larger supercell of 160 atoms", "program": "VASP 6.6.1, with our DFT code for the band edges and the permittivity, and pydefect 0.10.1 for the correction", "known_error": "This sort of defect wasn't checked systematically, but donors' levels deeper than 0.1 eV were 0.4 eV from measured ones on average, and anion vacancies' 0.6 eV; formation energies were 0.5 eV off for Schottky and Frenkel pairs, nearly all in halides, and a like calculation of neutral oxygen vacancies was 0.8 eV off; those tests had no larger supercell."}, "notes": ["Charges from +1 to −1 were calculated, in a supercell of 80 atoms whose images lie 9.8 Å apart. There, at one mean-value k-point, away from Γ, VASP relaxed nine defect structures with PBEsol, and then, with r²SCAN, the best at each charge that the defect held. A relaxation stops, often at its first step in the second functional, once it is predicted to gain under 4 meV more in the first or 8 meV in the second, and that gain is counted. One that runs out of steps may have up to 50 meV left. The size correction (after Kumagai and Oba) uses a static permittivity of 15.6.", "Only its likeliest places were calculated, so a lower one may have been missed. Only the nearest neighbours are listed, so longer bonds may be left out. HSE06 often makes so wide a gap too narrow, by a few tenths of an eV or, in the widest, by over 2 eV, so levels may lie further from one edge or both than is given, and one just inside the true gap may be missed. The edges' error also passes into the formation energies of charged states, and of those with a shallow or localised carrier.", "The remaining notes are on the crystal's structure and ground state.", "The gap in r²SCAN is typically 20 to 30% too narrow, by our tests."], "caution": "Some of these results are doubtful; see the notes after them.", "values": {"host_band_gap_eV": 5.7, "stable_charges": [1], "further_charges_may_be_stable": true, "transition_levels": [], "formation_energy_with_fermi_level_at_valence_band_top_eV": {"+1": -3.4}, "formation_energy_with_fermi_level_in_mid_gap_eV": -0.55, "growth_for_these_energies": {"favours_the_defect": "most", "chemical_potentials_from_elements_at_0_K_eV": {"Li": -0.13}, "in_equilibrium_with": ["elemental Sc", "solid LiScO₂ from the Materials Project"]}}, "structure": {"cell": {"a": 9.836}, "sites": [["Sc", "8a", 0, 0, 0], ["Sc", "24d", 0.2859, 0, 0.25], ["O", "48e", 0.0955, 0.1415, 0.6312]], "relaxed_in": "r²SCAN", "starting_structure": "a measured one from the Crystallography Open Database"}, "ground_state": {"method": "r²SCAN", "program": "our DFT code", "energy_above_hull_meV_per_atom": 0, "magnetic_order": "none"}, "notes_on_the_results": {"notes": ["Aligned by the mean electrostatic potential, HSE06's valence-band top lies 0.68 eV below r²SCAN's, and its conduction-band bottom 0.57 eV above r²SCAN's, whose gap is 4.45 eV with the supercell's settings. Unless it is said below, a deep level stays put while those edges move, so its depth changes by that edge's shift.", "With r²SCAN, VASP also relaxed the states that are stable or nearly so in a larger supercell, of 160 atoms whose images lie 13.9 Å apart, and corrected them likewise. That changed their energies by 0.00 eV at +1, +0.03 eV at 0, −0.02 eV at 0 with the electron trapped and +0.12 eV at −1. The results include those changes, while the structures, the relaxation that follows a capture and any other state's energy are the first cell's. Counting from the valence-band top, the first cell alone gave (+1/−1) at 5.16 eV. Not all of that is settled.", "At a charge of +1, it has 4 O at 1.78 to 2.02 Å. At a charge of −1, it has 6 O at 2.00 to 2.36 Å and 1 Sc at 2.40 Å.", "From its element at 0 K, whatever else that would form, it costs 0.13 eV less.", "The following capture's numbers are only for information, and aren't settled, since the energy of one of its two charges isn't. At a charge of −1 the defect can capture a hole from the valence-band top, which frees 5.20 eV. The atoms then move, by 1.7 amu^½ Å in mass-weighted distance, and give 0.79 eV to phonons, so the emission peaks at 4.41 eV. Of that relaxation, 0.20 eV is the correction for the cell's size, mostly for the ions' polarisation beyond it. The motion and its forces are only those within the cell. By the forces that set off that motion, the phonons' mean energy is 59 meV, and so the Huang–Rhys factor is 13. That makes the band 0.51 eV wide at half its height in the cold, and 0.56 eV at 300 K. The two states' parabolas cross 6.1 eV up, which is the classical barrier to capture without light. Any error in HSE06's gap passes into these energies. This capture is at the level (0/−1), 5.20 eV above the valence-band top and 0.49 eV below the conduction-band bottom. That isn't among the levels above, since the state at a charge of 0 misses being stable by 0.02 eV where it comes nearest. In that state, with one unpaired electron and 40% of the atoms' spin on one Sc, it has 6 O at 2.02 to 2.32 Å and 1 Sc at 2.39 Å.", "At a charge of −1 the defect has more electrons than its kind usually holds. The extra electrons may be trapped on the host's atoms beside it, and no run shows whether they would be lower if trapped far away.", "A charge more negative than 0 would be unusual for this defect, and isn't counted. Whether a charge more negative than +1 is stable isn't known, since that turns on an energy that this method can't give.", "These numbers aren't settled, and are only for information. With the Fermi level at the valence-band top, the formation energy came out at 1.85 eV at a charge of 0 and 7.05 eV at −1. Counted from the valence-band top, the runs put the level (+1/−1) at 5.22 eV.", "O₂ is taken as no richer than at 1000 K and 1 bar, and all else is at 0 K. With the Fermi level less than 3.40 eV above the valence-band top its energy is below zero, so it would form until it had pushed the Fermi level back.", "The remaining notes are on the crystal's structure and ground state.", "Only estimates put some other structures of this formula higher, so one may still be lower. They rest partly on a stored DFT result in ABINIT's r²SCAN, shifted by a fit to the scale of our DFT code's r²SCAN, and partly on a structure that a learned potential relaxed, and DFT didn't."]}, "run_times": {"this_property": ["Our DFT code, r²SCAN single point (40 atoms, 3×3×3 k-mesh): 9 s on 4 vCPUs (AMD EPYC).", "Our DFT code, HSE06 single point with band energies (40 atoms, 3×3×3 k-mesh, bands at 3 k-points): 2.1 min on 16 vCPUs (AMD EPYC).", "Our DFT code, r²SCAN single point with band energies (40 atoms, 4×4×4 k-mesh, bands at 4 k-points): 6 s on 16 vCPUs (AMD EPYC).", "Our DFT code, r²SCAN DFPT Γ-point phonons, permittivity and Born charges with their ground state (40 atoms, 3×3×3 k-mesh, further k-points of its own for the field's response): 77 s on 16 vCPUs (AMD EPYC).", "pydefect, finite-size charge corrections, 20 runs: 2 to 6 s each on 4 vCPUs, summing to 52 s.", "Its runs, timed or not, include those on the perfect crystal, and any on an element, but not those behind its hull of competing phases."]}}